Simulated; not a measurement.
{"step": "Mo(CH2CHCH2)Cp(CO)2* → Mo(CH2CCH2)Cp(CO)2* + H*", "covered_by": "CH2CHCH2*, 3 in the cell, or 1.8 a nm²", "abbreviations": {"Cp": "cyclopentadienyl, C5H5"}, "face": "Mo(321)", "about": "Part of a network of reactions for the thermal atomic layer deposition of Mo on itself. The slab was cut from the crystal at rev-vdW-DF2's lattice (a = 3.149 Å), and is 8.2 Å thick, with its lowest 45% of atoms held. It has narrow (110) terraces, between close-packed steps. In rev-vdW-DF2's tests of this slab with Cl, CO and an adatom, a finer k-mesh than the energies' moved an energy of adsorption by up to 0.02 eV (0.9%), a wider cell (where the site was the same) by 0.010 eV (0.5%), and more held layers by 0.007 eV (0.4%), where the percentages are of those energies' mean size.", "method": "Plane-wave PAW DFT in our DFT code. rev-vdW-DF2 made the structures and vibrations, from starts that learned potentials proposed, and r²SCAN+rVV10, optB88-vdW and RPBE are single points on those structures. optB88-vdW is close kin to rev-vdW-DF2, so their agreement shows little. RPBE has no dispersion, so it binds large fragments too weakly, to the slab and to each other. A star marks what is adsorbed. Energies are electronic, with no zero-point energy unless they say so. PET-MAD ran with D3 dispersion. The slab is Mo99, with its lowest 45 atoms held, in a cell of 1.67 nm² by 25 Å, with a dipole correction. Its k-mesh is 2×2 shifted for structures and 2×2 shifted for energies, which are extrapolated from a Gaussian smearing of 0.2 eV. Each energy had a search for lower electronic states. rev-vdW-DF2's also tested for a magnet, and the other methods have spin only where it found one. In a bond or a structure the slab's atoms are marked (s) and the layer's (l), and z is from the slab's highest atom under the layer alone. Atoms count as bonded within 1.22 times the sum of their covalent radii plus 0.1 Å, and hollows of different stacking aren't told apart. Wavenumbers are with the slab held still, so by the reduced mass the stretch of a bond to one of its atoms is too low, by up to about half where that atom is much the lighter. The layer is held still too, so the stretch of a heavy atom's bond to one of its light atoms can be several times too low. The layer's copies are spectators, and whatever the equation names is added to them. Every structure has that same count, which stay whole on the slab but are arranged anew, and its energy is taken against the layer alone, as its own search arranged it, which needn't be the lowest way. What is added can squeeze the spectators into the rest of a small cell, which can cost more than on a wide face at this coverage. Only a metal atom that is added, bare or in a complex, may bond to spectators, and not if one of its ligands is their like. Any other bond to one counts as another species, and so as another step. Whether such a layer would form, or last at a process's temperature, isn't tested here. Each reactant and product is at its lowest found, in a cell of its own with the whole layer. But Mo(CH2CHCH2)Cp(CO)2* was sought by landing the free molecule, so a lower form may lie behind a barrier. A path may pass through such a form, and the values still count from the given one.", "the_layer_alone_in_rev-vdW-DF2": {"copies_by_their_bonds": {"C to 1 Mo; C to 2 Mo (×2)": 3}}, "search": "The learned potential PET-MAD began 18 scans and 40 guesses with the bonds half made, tried tops in 64 further arrangements of the spectators, and refined the lowest. A further search put DFT's top on the clean face among the spectators. Another search began from a low pose of Mo(CH2CHCH2)Cp(CO)2* that DFT had relaxed. DFT tried only the lowest few paths, and a lower one may exist. Moves between sites, of the spectators too, are taken to be faster than the step.", "known_errors": ["Against 15 barriers of small molecules on Ru, Rh, Ir and NiAl, derived from measurements (three are those of functionals that match molecular beams, one of them RPBE), the mean absolute error was 0.41 eV (46% of the mean size) in rev-vdW-DF2, 0.50 (55%) in r²SCAN+rVV10, 0.35 (39%) in optB88-vdW and 0.16 (18%) in RPBE. On average rev-vdW-DF2 put the 7 from the gas 0.56 eV (77%) too low, the 5 splittings on the surface 0.29 eV (31%) too low and the 3 recombinations 0.28 eV (22%) too high. In rev-vdW-DF2, 29 differences between them of over 0.2 eV (0.87 on average) were 58% off, and 86% had the right sign. So rev-vdW-DF2 missed our pass mark (0.2 eV and 25%, with differences under 50% off and 85% right in sign). RPBE met it. Trends between faces are barely tested. No measured case had a halogen, a precursor or a large ligand, or was on Mo or a silicide.", "In all 26 whole reactions that were checked against tabulated enthalpies (of metal halides, carbonyls and RuO₄), all four methods put the way from the gaseous precursor to the film too far uphill, by a mean 1.6 to 1.9 eV a molecule (47% to 57% of the mean size). Their spread doesn't show this error, and how it's shared among the steps is unknown.", "That check is of clean faces. Among spectators only two values were checked, water's binding among O on Ru and CO's barrier to burning among O on Rh (with 0.44 of a layer, against the measured 0.5), and the mean absolute error was 0.18 eV (20% of the mean size) in rev-vdW-DF2, 0.33 (37%) in r²SCAN+rVV10, 0.18 (21%) in optB88-vdW and 0.27 (30%) in RPBE. These are too few for a pass.", "A lower arrangement may exist. A fragment that is no step's reactant has seldom had such a start.", "Of 161 random states and tops on covered faces, a search twice as long from another seed found one lower by over 0.1 eV for 29 (18%), by 1.12 eV at most, and only a higher one for 25. It found one for 1 of the 2 that had none.", "In 14 random cases with no spin in the narrower cells, VASP's r²SCAN+rVV10 gave the saddles' heights over their two ends within 0.008 eV of this program's on average (1.0% of their mean size), and 0.04 eV at worst."], "outcome": "The top is a saddle that was converged on DFT's forces, with a negative curvature along its mode. DFT relaxations from its two sides gave the structures before and after it. Those could stop at 0.05 eV/Å, so either may be a shelf and no true minimum.", "top_above_the_reactants_eV": {"covered": {"rev-vdW-DF2": 1.01, "r²SCAN+rVV10": 1.07}, "clean": {"rev-vdW-DF2": 0.78, "r²SCAN+rVV10": 0.8, "optB88-vdW": 0.54, "RPBE": 0.04}}, "top_above_the_free_molecule_eV": {"covered": {"rev-vdW-DF2": -4.21, "r²SCAN+rVV10": -4.79, "optB88-vdW": -3.64, "RPBE": -0.21, "range": "4.58 eV, 143% of their mean size (1.15 eV without RPBE)", "signs": "agree"}, "clean": {"rev-vdW-DF2": -4.9, "r²SCAN+rVV10": -5.55, "optB88-vdW": -4.64, "RPBE": -2.31}}, "rise_of_the_top_from_the_clean_face_eV": {"rev-vdW-DF2": 0.7, "r²SCAN+rVV10": 0.76, "optB88-vdW": 1.0, "RPBE": 2.1, "range": "1.40 eV, 123% of their mean size (0.30 eV without RPBE)", "signs": "agree"}, "entrance": "PET-MAD pressed the molecule through the layer onto the slab and lifted it off in several ways, and DFT relaxed only the highest point of the lowest one or two, with the height of its centre held and springs that keep its bonds from stretching far, which can raise it. A point whose layer then moved by over 0.8 Å is passed over, so the easiest way in may be lower. It lay 4.7 Å from the slab, and at -0.21 eV against the free molecule in rev-vdW-DF2. So no clear barrier over the gas was seen, but the potential may hide one further in. The layer moved by up to 0.3 Å in that relaxation, so a point further in may lie higher.", "rates": {"about": "By transition-state theory, at kT/h over the highest in free energy of the top and the two sides, with no tunnelling, diffusion or count of equivalent paths. Where two fragments meet, a constant is per site, and is to be multiplied by both coverages. The adsorbate's atoms vibrate harmonically on a rigid slab, with imaginary modes and those under 50 cm⁻¹ raised to that, which understates the entropy of what is loosely bound. They leave out the layer's own vibrations and the entropy of its arrangements. The products apart have no energy here, so no rise to them is counted.", "°C": [200, 300, 400], "forward": {"rev-vdW-DF2_zero_point_change_to_the_top_eV": -0.15, "rev-vdW-DF2_prefactor_over_the_top_at_300_°C_per_s": "2.0e+13", "log10_rate_constant_per_s": {"rev-vdW-DF2": [4.1, 5.8, 7.0], "r²SCAN+rVV10": [3.4, 5.3, 6.6], "optB88-vdW": [3.8, 5.6, 6.8], "RPBE": [3.7, 5.5, 6.7], "range": [0.7, 0.5, 0.4], "range_without_RPBE": [0.7, 0.5, 0.4]}}, "from_the_gas": {"about": "Of an ideal gas that is trapped at every collision, and then either leaves or takes this step, on 15 sites a nm². It assumes a free way to where the path begins, which may be a ready hole in the layer, so the real chance may be orders of magnitude lower.", "collisions_per_site_and_s_at_10_Pa": [5000.0, 4600.0, 4200.0], "log10_chance_per_collision_if_the_way_in_is_free": {"rev-vdW-DF2": [0.0, 0.0, 0.0], "r²SCAN+rVV10": [0.0, 0.0, 0.0], "optB88-vdW": [0.0, 0.0, 0.0], "RPBE": [-1.6, -2.6, -3.2], "range": [1.6, 2.6, 3.2], "range_without_RPBE": [0.0, 0.0, 0.0]}}}, "in_rev-vdW-DF2": {"apart": {"Mo(CH2CHCH2)Cp(CO)2*": "Mo to 6 Mo; C to 3 Mo (×3); H to 1 Mo (×3); C to 1 Mo (×6); C to 2 Mo; O to 1 Mo (×2)"}, "along_the_path": {"before": {"parting_C5–H6_Å": 1.1, "bonded": "Mo to 6 Mo; C to 2 Mo (×2); H to 1 Mo; C to 1 Mo (×4); C to 3 Mo (×2); O to 1 Mo; O to 2 Mo"}, "top": {"eV_against_the_top_on_the_structures_mesh": 0.0, "parting_C5–H6_Å": 1.7, "bonded": "Mo to 6 Mo; C to 2 Mo (×2); H to 1 Mo (×2); C to 1 Mo (×5); C to 3 Mo (×2); O to 1 Mo; O to 2 Mo"}, "after": {"eV_against_the_top_on_the_structures_mesh": -0.73, "parting_C5–H6_Å": 2.83, "bonded": "Mo to 6 Mo; C to 2 Mo (×2); C to 1 Mo (×5); H to 3 Mo; C to 3 Mo (×2); O to 1 Mo; O to 2 Mo"}}, "at_the_top": {"bonds_to_the_slab_Å": {"Mo1–Mo(s)": [2.61, 2.67, 2.93, 3.09, 3.09, 3.18], "C2–Mo(s)": [2.26, 2.3], "H3–Mo(s)": [2.05], "C5–Mo(s)": [2.29], "H6–Mo(s)": [1.99], "C10–Mo(s)": [2.43], "C12–Mo(s)": [2.39], "C14–Mo(s)": [2.31], "C16–Mo(s)": [2.25], "C18–Mo(s)": [2.32, 2.55], "C20–Mo(s)": [2.14, 2.22, 2.24], "O21–Mo(s)": [2.11], "C22–Mo(s)": [2.17, 2.22, 2.31], "O23–Mo(s)": [2.15, 2.33]}, "own_bonds_Å": {"C2–H3": 1.15, "Mo1–C5": 2.34, "C2–C5": 1.46, "Mo1–C7": 2.19, "C5–C7": 1.45, "C10–C12": 1.42, "C12–C14": 1.43, "Mo1–C16": 2.5, "C14–C16": 1.45, "Mo1–H17": 2.15, "C10–C18": 1.44, "C16–C18": 1.46, "Mo1–C20": 2.19, "C20–O21": 1.33, "Mo1–C22": 2.1, "C22–O23": 1.37}, "bader_charge_e": -3.51, "bader_charges_e": {"Mo1": 0.94, "C2": -0.37, "C5": -0.41, "C7": -0.22, "C10": -0.15, "C12": -0.11, "C14": -0.16, "C16": -0.25, "C18": -0.24, "C20": -0.2, "O21": -1.07, "C22": -0.24, "O23": -1.08}, "work_function_eV": {"the_layer_alone": 3.95, "with_it": 3.79}, "wavenumbers_cm-1": "1024i 85 121 132 160 162 179 181 207 221 230 241 251 260 302 309 331 337 343 362 368 397 428 437 477 504 539 550 565 609 623 662 743 743 758 785 799 847 871 886 902 936 953 984 999 1002 1022 1043 1062 1076 1109 1189 1193 1222 1264 1306 1325 1367 1373 1385 2395 2763 2886 2916 2978 3002 3094 3102 3132", "to_the_nearest_spectators_Å": ["O23–H(l) 2.43", "C2–C(l) 3.03", "O23–C(l) 3.10"], "structure_Å": "Mo1 0.00 0.00 0.78; C2 -2.05 -3.03 1.47; H3 -3.14 -3.13 1.13; H4 -1.99 -3.38 2.52; C5 -1.57 -1.66 1.31; H6 -2.79 -1.15 0.24; C7 -1.30 -0.73 2.39; H8 -2.14 -0.10 2.73; H9 -0.77 -1.16 3.25; C10 3.79 -2.24 2.08; H11 4.85 -2.47 2.07; C12 2.75 -3.19 2.25; H13 2.89 -4.26 2.34; C14 1.50 -2.50 2.35; H15 0.56 -2.95 2.65; C16 1.76 -1.08 2.18; H17 1.14 -0.25 2.59; C18 3.20 -0.93 2.00; H19 3.72 0.04 2.09; C20 1.68 1.33 0.31; O21 2.41 2.12 1.09; C22 -1.49 1.48 0.78; O23 -2.47 2.14 1.48; Mo(s) 2.07 0.27 -1.50; Mo(s) -0.28 -1.11 -1.63; Mo(s) -0.08 2.04 -0.84; Mo(s) -2.37 0.42 -0.89; Mo(s) -0.30 -3.07 0.03; Mo(s) 2.25 -2.05 0.21; Mo(s) -2.53 -4.68 -0.06; Mo(s) 4.57 -0.56 -0.12; Mo(s) 2.40 3.18 -0.72; Mo(s) -1.95 3.59 -0.04; Mo(s) -4.30 2.06 0.05; H(l) -4.50 1.01 2.18; C(l) -3.13 -5.85 1.75; C(l) -0.98 4.82 1.91"}}, "notes": ["The two faces' tops are bound in unlike ways, so their difference includes a change of path."], "doubts": ["Some of these results are doubtful; see the notes after them."], "notes_on_the_results": {"doubts": ["Mo(CH2CHCH2)Cp(CO)2* has a ring that lies on the surface, and holds its Mo by only one carbon, so it's well on the way to splitting.", "Mo(CH2CHCH2)Cp(CO)2* on the clean face has a ring that lies on the slab, and holds its Mo by only one carbon, so it's well on the way to splitting.", "In rev-vdW-DF2 1 of 5 starts of Mo(CH2CHCH2)Cp(CO)2* on the clean face didn't stay as they were. The lowest of those became MoCp(CO)2* + CH2CHCH2*, 0.60 eV above the given state, which may be short-lived."]}, "run_times": ["a search for a fragment's layers with the learned potential PET-MAD (203 atoms): 6,594 s on 16 vCPUs (Intel Xeon).", "anneals by molecular dynamics, and relaxations with a learned potential, and not DFT (123 atoms): 60 s on one shared H100.", "relaxations with a learned potential, and not DFT (123 atoms): 4 s on one shared H100.", "rev-vdW-DF2 relaxation of a slab in our DFT code, 5 runs (123 atoms): 245 to 671 s each on 16 vCPUs (AMD EPYC, Intel Xeon).", "rev-vdW-DF2 single point on a slab in our DFT code, with a search for lower electronic states, 4 runs (123 to 146 atoms): 55 to 886 s each on 16 vCPUs (AMD EPYC, Intel Xeon).", "a search for a fragment's poses with the learned potential PET-MAD (122 atoms): 4,320 s on 16 vCPUs (Intel Xeon).", "a search for a step's saddles with the learned potential PET-MAD, 4 runs (122 to 146 atoms): 730 to 2,935 s each on 16 vCPUs (AMD EPYC, Intel Xeon).", "a search for a fragment's poses among spectators with the learned potential PET-MAD (146 atoms): 2,371 s on 16 vCPUs (Intel Xeon).", "rev-vdW-DF2 search for a saddle and its ends in our DFT code, with the learned potential PET-MAD choosing the steps, 4 runs (146 atoms): 1,406 to 5,418 s each on 16 vCPUs (AMD EPYC, Intel Xeon).", "r²SCAN+rVV10 single point on a slab in our DFT code, with a search for lower electronic states, 2 runs (123 to 146 atoms): 272 to 375 s each on 16 vCPUs (AMD EPYC, Intel Xeon).", "optB88-vdW single point on a slab in our DFT code, with a search for lower electronic states, 2 runs (123 to 146 atoms): 104 to 557 s each on 16 vCPUs (Intel Xeon).", "RPBE single point on a slab in our DFT code, with a search for lower electronic states, 2 runs (123 to 146 atoms): 47 to 84 s each on 16 vCPUs (AMD EPYC, Intel Xeon).", "rev-vdW-DF2 force constants of an adsorbate by finite differences in our DFT code, 4 runs (146 atoms): 1,000 to 2,185 s each on 16 vCPUs (AMD EPYC, Intel Xeon)."]}